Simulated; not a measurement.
{"material": "amorphous Ge₃₁Te₄₈Se₂₁", "nominal_atomic_percent": {"Ge": 31.0, "Se": 21.0, "Te": 48.0}, "how_its_cells_were_made": "A learned potential (a NEP) cooled 6 melts of about 100 atoms (starting temperature 1200 K) at 0.7 K/ps, under 0.3 GPa, and another, PET-MAD, annealed them. VASP, in r²SCAN+rVV10 without spin, then relaxed each glass's atoms and volume at 0 K. The melts were cooled under a load, which was chosen to bring six trial glasses near their measured densities. So fast a quench leaves more disorder than a real glass has, and the composition may really crystallise or unmix.", "cell": "Number 3 of 6. One cell's values scatter about the glass's.", "atoms_in_the_cell": {"Ge": 31, "Se": 21, "Te": 48}, "structure": {"method": "A learned potential's quench, last relaxed in r²SCAN+rVV10 by our DFT code.", "cubic_cell_side_angstrom": 14.979, "positions_angstrom": {"Ge": [[8.3, 11.11, 13.5], [4.23, 2.72, 0.18], [9.06, 6.19, 7.67], [6.18, 2.6, 8.6], [12.82, 4.96, 0.42], [6.05, 7.19, 5.5], [13.01, 7.18, 2.95], [2.05, 12.74, 4.81], [9.4, 7.55, 3.81], [14.66, 3.62, 3.26], [13.35, 2.42, 10.37], [2.39, 9.16, 3.64], [11.9, 12.83, 3.1], [1.0, 4.82, 9.16], [10.99, 13.73, 13.17], [0.59, 12.35, 1.4], [2.1, 12.01, 8.28], [8.46, 14.59, 1.3], [5.22, 8.79, 13.57], [14.2, 2.67, 6.95], [14.08, 10.93, 10.72], [9.87, 3.89, 10.01], [5.85, 0.37, 13.47], [8.08, 7.39, 13.12], [11.69, 1.2, 4.24], [5.16, 9.74, 9.96], [1.51, 11.08, 10.44], [0.05, 5.96, 5.86], [0.47, 14.2, 10.58], [8.84, 14.0, 4.7], [13.37, 11.31, 14.41]], "Se": [[12.21, 0.06, 2.15], [14.57, 13.38, 14.48], [13.69, 9.68, 12.71], [1.22, 11.03, 6.28], [2.21, 13.02, 11.69], [11.19, 2.43, 11.44], [8.96, 12.94, 11.95], [7.25, 8.56, 3.91], [12.77, 1.37, 8.33], [13.36, 13.18, 11.12], [0.11, 13.34, 3.51], [13.1, 4.73, 6.55], [13.93, 4.73, 10.39], [1.51, 4.79, 4.42], [0.87, 14.1, 8.22], [14.09, 7.95, 4.93], [1.34, 2.81, 7.98], [14.42, 10.26, 1.31], [0.2, 1.39, 11.53], [11.1, 11.82, 14.85], [1.14, 6.77, 7.81]], "Te": [[3.3, 0.92, 13.53], [4.5, 0.96, 9.69], [3.31, 5.15, 14.8], [14.5, 1.36, 4.79], [3.86, 8.56, 5.82], [8.14, 10.86, 6.4], [4.93, 0.31, 3.96], [3.07, 5.04, 10.68], [6.81, 2.49, 14.71], [6.54, 14.61, 11.04], [7.39, 3.68, 10.7], [9.64, 9.15, 12.06], [9.8, 3.53, 7.36], [14.75, 6.59, 1.08], [7.05, 8.27, 0.38], [11.58, 6.61, 13.88], [9.03, 12.36, 2.64], [2.68, 8.86, 10.81], [2.84, 8.58, 14.61], [6.86, 13.3, 6.3], [8.68, 10.14, 9.07], [8.1, 1.29, 7.3], [4.66, 11.97, 8.43], [4.02, 7.85, 2.04], [12.84, 10.05, 8.64], [5.63, 11.09, 12.39], [8.41, 1.24, 3.35], [3.9, 11.54, 3.32], [10.53, 6.4, 9.79], [10.8, 11.77, 9.64], [13.51, 2.72, 14.46], [11.18, 8.99, 2.5], [11.86, 4.67, 3.0], [9.05, 5.34, 2.54], [10.6, 7.54, 6.08], [6.71, 7.21, 8.05], [3.53, 2.43, 2.72], [0.79, 2.21, 1.27], [6.38, 13.45, 0.21], [3.16, 14.83, 5.97], [6.34, 4.64, 4.9], [9.83, 0.81, 14.49], [1.45, 4.51, 12.92], [9.3, 5.1, 13.45], [4.61, 3.84, 6.87], [11.23, 13.85, 5.76], [5.85, 6.9, 11.85], [3.09, 12.68, 0.94]]}}, "density": {"method": "The volume that VASP's r²SCAN+rVV10 gave after the learned potential's quench.", "known_error": "It was about 4% under the measured density in 32 chalcogenide glasses and films.", "g_per_cm3": 4.96}, "thermal_conductivity": {"method": "Calculated by the harmonic theory of Allen and Feldman, in r²SCAN+rVV10 without spin, by our plane-wave PAW DFT code. That relaxed the cell's atoms again at its volume, to 0.003 eV/Å, and found its force constants by perturbation theory, at 300 eV and Γ. They were interpolated to 4×4×4 wavevectors. The long-ranged forces of the Born charges are left out in this cell, where the filled and empty levels at that k-point, which may be a defect's, lie within 0.5 eV, and the levels there are smeared by 0.05 eV. A mode's diffusivity sums its couplings to the others by the heat flux, and we gave that sum's delta function a Gaussian's standard deviation of 0.32 meV, which is four spacings of the lower half of the modes. The modes have Bose–Einstein statistics, and the structure is frozen at every temperature. Anharmonicity, the long free paths of sound waves, any electrons' heat and a film's interfaces are left out.", "known_error": "It usually reads low, and it failed its check on changes. For about 35 chalcogenide glasses and films at room temperature, it gave a median of about 0.75 of the measured value, and 0.6 to 1.15 for eight in ten. Most bulk selenides read about 0.7, as did Ge₂Sb₂Te₅, the best-measured film, while one laboratory's films and two Te-rich glasses mostly read high. It followed the changes among bulk Ge–Ga–Se glasses, but among like tellurides it did worse than assuming none. Other temperatures are unchecked, and many such glasses soften or crystallise below 600 K.", "at_300_k_w_per_m_k": 0.114, "along_x_y_and_z_at_300_k_w_per_m_k": [0.117, 0.0939, 0.131], "by_temperature_w_per_m_k": {"100 K": 0.108, "150 K": 0.111, "200 K": 0.113, "250 K": 0.113, "300 K": 0.114, "400 K": 0.114, "500 K": 0.114, "600 K": 0.115}}, "run_times": ["r²SCAN+rVV10 relaxation, perturbation theory and Allen–Feldman sums in our DFT code (100 atoms): 2,662 s on 16 vCPUs (AMD EPYC)."]}